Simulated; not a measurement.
{"material": "amorphous Zr₈₈Si₁₂ oxide", "family": "amorphous high-κ oxides", "design": {"base": "Zr", "second": "Si", "second_percent": 12, "third": null, "third_percent": 0, "fourth": null, "fourth_percent": 0, "nitrogen": 0}, "nominal_atomic_percent": {"O": 66.67, "Si": 4.0, "Zr": 29.33}, "method": "One cell of this glass, which learned potentials quenched from the melt and DFT then relaxed. One cell's values scatter about the glass's. Springs kept the hot anions from pairing. So fast a quench leaves more disorder than a real glass has, and the composition may really crystallise or unmix. VASP then calculated the cells in r²SCAN+rVV10 at one k-point, without spin. A cell counts as relaxed if no force is over 0.15 eV/Å. A learned potential proposes how the ions follow a strain or a field, and directions in which it slides are pinned. That can leave one cell's modulus a fifth too high. The moduli are Voigt's averages, an upper bound. Neighbours are counted within 1.32 times the cation's usual distance to its three nearest anions, and their means are over the cations. The mean bond length averages each kind of bond's median. The formation energy is from the elements' crystals and molecules, whose runs had their own cutoff and k-meshes, with no correction. The electrons' responses are plain r²SCAN's. The spectrum is of independent electrons on a finer mesh, with the empty bands raised by HSE06's shift. Tauc's line is fitted where α is 30,000 to 200,000 per cm, and no gap is given where it ends well below the cells' lowest transitions. The index is at 633 nm, from ε∞ in a finite field, with that spectrum's dispersion.", "check_against_measurements": {"summary": "Against measurements on dense films and bulk glasses of oxides and oxynitrides, this method's mean error, and its root-mean-square error in a change, were: density 1% low and 5% (45 cases); Young's modulus 18% low and 21% (29 cases); index 1% high and 3% (34 cases); dielectric constant κ 3% low and 37% (76 cases); Tauc gap 13% low and 23% (31 cases, and 1 with no value). Over amorphous materials of all sorts, they were 1% high and 2% for 50 bond lengths, and 1% high and 13% for 53 coordination numbers. No formation energy or thermal conductivity was compared.", "properties": {"density": {"bar": "met", "least_change_taken_as_resolved": "12%"}, "Young's modulus": {"bar": "missed, with an error in a change of 21% (23% among films), against a bar of 11% and 64% for predicting no change", "least_change_taken_as_resolved": "26%"}, "refractive index": {"bar": "missed, with an error in a change of 4.1% among films, against a bar of 3.5% and 19% for predicting no change", "least_change_taken_as_resolved": "7%"}, "dielectric constant κ": {"bar": "missed, with an error in a change of 37% (45% among films), against a bar of 15% and 90% for predicting no change", "least_change_taken_as_resolved": "57%"}, "Tauc gap": {"bar": "missed, with an error in a change of 23%, against a bar of 9% and 39% for predicting no change", "least_change_taken_as_resolved": "26%"}, "mean bond length": {"bar": "missed, with an error in a change of 2.7% among films, against a bar of 2% and 22% for predicting no change", "least_change_taken_as_resolved": "4%"}, "mean coordination number": {"bar": "missed, with an error in a change of 13% (15% among films), against a bar of 10% and 69% for predicting no change", "least_change_taken_as_resolved": "17%"}}}, "known_limit": "In the comparison with measurements, five of nine films with much La or Zr had a calculated κ of 1.6 to 1.8 times the measured one, though two of LaLuO₃ had a third too little. So a rise in κ that comes from adding either may not be real.", "atoms_in_the_cell": {"O": 66, "Si": 4, "Zr": 29}, "density_g_per_cm3": 5.382, "youngs_modulus_gpa": 156.42, "mean_coordination": 6.606, "mean_bond_length_angstrom": 2.116, "formation_energy_ev_per_atom": -3.587, "static_dielectric_constant": 24.031, "refractive_index": 2.17, "tauc_gap_ev": 5.098, "bulk_modulus_gpa": 142.071, "shear_modulus_gpa": 59.407, "electronic_dielectric_constant": 4.554, "hse06_gap_between_levels_at_gamma_ev": 5.073, "failures": [], "structure_from_the_learned_potential": {"cubic_cell_side_angstrom": 10.587, "positions_angstrom": {"O": [[4.633, 0.394, 4.611], [9.288, 2.326, 5.995], [8.74, 6.989, 3.49], [5.17, 3.471, 4.157], [3.479, 0.563, 0.23], [3.111, 9.176, 2.888], [8.761, 4.536, 7.57], [10.419, 10.141, 6.808], [9.242, 9.839, 9.054], [7.869, 10.488, 6.73], [1.756, 5.072, 0.462], [8.21, 2.034, 9.308], [7.488, 4.883, 4.154], [0.473, 4.927, 8.816], [7.449, 8.662, 0.624], [0.235, 2.405, 8.925], [5.003, 2.72, 1.23], [5.444, 6.425, 1.106], [6.12, 10.288, 9.637], [5.275, 0.191, 7.122], [5.29, 1.983, 9.102], [6.644, 2.741, 7.03], [3.853, 3.798, 6.961], [0.437, 8.43, 0.459], [2.525, 8.995, 5.523], [9.942, 1.682, 3.53], [7.408, 7.518, 8.681], [9.842, 4.691, 4.916], [5.336, 5.893, 9.199], [7.058, 4.185, 9.953], [7.173, 2.976, 2.463], [4.248, 8.652, 8.221], [0.458, 3.721, 2.802], [1.119, 3.983, 6.62], [5.299, 6.125, 3.902], [3.605, 4.021, 9.497], [0.564, 0.305, 0.105], [0.047, 7.506, 8.111], [2.484, 1.415, 8.126], [9.171, 5.918, 10.17], [2.049, 2.583, 0.994], [7.587, 5.498, 1.681], [3.83, 6.642, 6.615], [6.196, 5.426, 6.453], [3.593, 1.456, 2.748], [1.354, 0.208, 2.437], [6.671, 8.221, 6.321], [8.841, 9.047, 4.986], [0.57, 8.184, 3.92], [1.331, 6.81, 6.009], [2.785, 7.369, 1.173], [2.79, 6.728, 3.871], [9.398, 9.437, 2.542], [4.826, 8.956, 0.97], [3.803, 4.927, 1.98], [2.41, 6.725, 9.186], [8.864, 0.953, 1.028], [9.333, 3.426, 0.894], [1.255, 1.181, 5.155], [7.252, 0.855, 4.388], [0.07, 6.131, 1.978], [8.817, 6.81, 6.242], [2.418, 4.152, 4.344], [6.012, 8.521, 3.846], [2.081, 9.619, 8.888], [6.337, 0.476, 1.533]], "Si": [[9.569, 8.364, 3.676], [3.506, 1.942, 1.176], [1.848, 7.717, 4.765], [6.178, 9.712, 0.587]], "Zr": [[4.007, 0.141, 8.745], [2.337, 7.928, 7.634], [3.673, 5.805, 0.015], [7.167, 6.332, 10.387], [7.122, 6.89, 4.779], [0.14, 1.837, 1.628], [5.856, 4.659, 2.508], [5.388, 3.847, 8.362], [0.531, 6.505, 10.347], [4.023, 4.963, 5.327], [4.454, 7.675, 2.589], [9.214, 4.94, 2.727], [9.338, 9.644, 0.53], [2.024, 3.396, 8.326], [2.633, 0.145, 4.116], [6.216, 10.018, 5.381], [8.895, 8.604, 7.332], [7.9, 3.864, 5.913], [5.561, 7.204, 7.654], [2.147, 9.527, 1.015], [9.321, 3.846, 9.438], [9.401, 0.548, 5.127], [7.296, 2.218, 0.612], [0.511, 0.386, 8.587], [0.631, 3.106, 4.819], [5.633, 1.674, 3.276], [10.406, 5.695, 6.913], [6.953, 0.99, 8.147], [1.882, 5.194, 2.515]]}}, "structure_relaxed_by_dft": {"cubic_cell_side_angstrom": 10.557, "positions_angstrom": {"O": [[4.562, 0.422, 4.691], [9.304, 2.311, 6.035], [8.735, 6.96, 3.446], [5.175, 3.451, 4.176], [3.392, 0.73, 0.169], [2.973, 9.036, 2.895], [8.728, 4.529, 7.573], [10.431, 10.119, 6.928], [8.863, 9.957, 9.016], [7.863, 10.433, 6.654], [1.806, 5.0, 0.29], [8.305, 2.087, 9.282], [7.469, 4.861, 4.131], [0.456, 4.992, 8.751], [7.324, 8.609, 0.655], [0.343, 2.505, 8.993], [4.979, 2.815, 1.321], [5.441, 6.514, 1.054], [5.997, 10.124, 9.597], [5.339, 0.307, 7.187], [5.634, 1.989, 9.362], [6.688, 2.67, 7.073], [3.898, 3.833, 7.021], [0.384, 8.463, 0.401], [2.515, 8.916, 5.456], [9.829, 1.539, 3.543], [7.398, 7.514, 8.619], [9.798, 4.654, 4.962], [5.354, 5.886, 9.14], [7.077, 4.231, 9.935], [7.166, 2.962, 2.441], [4.222, 8.665, 8.038], [0.308, 3.598, 2.89], [1.183, 3.992, 6.61], [5.271, 6.087, 3.909], [3.74, 3.91, 9.564], [0.506, 0.336, 0.076], [0.03, 7.538, 8.088], [2.51, 1.479, 8.118], [9.185, 5.997, 10.189], [2.097, 2.77, 1.335], [7.551, 5.494, 1.673], [3.806, 6.62, 6.503], [6.203, 5.402, 6.416], [3.689, 1.284, 2.696], [1.37, 0.245, 2.384], [6.646, 8.204, 6.286], [8.873, 9.002, 4.964], [0.571, 8.189, 3.823], [1.276, 6.804, 5.934], [2.711, 7.391, 0.95], [2.725, 6.588, 3.788], [9.31, 9.393, 2.463], [4.649, 9.022, 1.018], [3.838, 5.075, 1.96], [2.462, 6.634, 8.989], [8.776, 0.964, 0.993], [9.316, 3.461, 0.919], [1.189, 1.09, 5.142], [7.202, 0.83, 4.384], [0.185, 5.995, 1.968], [8.759, 6.777, 6.206], [2.422, 3.982, 4.288], [5.916, 8.486, 3.827], [2.126, 9.604, 8.935], [6.275, 0.503, 1.475]], "Si": [[9.543, 8.349, 3.614], [3.512, 1.993, 1.228], [1.835, 7.646, 4.649], [6.057, 9.673, 0.618]], "Zr": [[4.047, 0.128, 8.719], [2.297, 7.948, 7.529], [3.704, 5.827, 10.499], [7.167, 6.403, 10.366], [7.1, 6.874, 4.735], [0.021, 1.777, 1.707], [5.853, 4.646, 2.497], [5.501, 3.783, 8.403], [0.601, 6.546, 10.296], [3.984, 4.879, 5.295], [4.353, 7.558, 2.582], [9.177, 4.92, 2.728], [9.227, 9.631, 0.47], [2.081, 3.523, 8.378], [2.613, 0.093, 4.084], [6.147, 10.013, 5.397], [8.827, 8.544, 7.334], [7.854, 3.836, 5.925], [5.508, 7.138, 7.555], [2.159, 9.515, 0.95], [9.333, 3.897, 9.456], [9.426, 0.503, 5.217], [7.191, 2.279, 0.534], [0.631, 0.509, 8.589], [0.607, 3.058, 4.893], [5.663, 1.66, 3.287], [10.358, 5.679, 6.859], [7.13, 0.838, 8.259], [1.866, 4.837, 2.353]]}}, "run_times": ["melt and quench on the learned potential PET-MAD-S 1.6 (with VASP's single points, to correct its pressure), 6 runs (99 atoms): 5,197 to 5,425 s each on 4 vCPUs (AMD EPYC).", "r²SCAN+rVV10 relaxation in VASP, 6 runs (99 atoms): 520 to 819 s each on 16 vCPUs (AMD EPYC, Intel Xeon).", "r²SCAN response to a field in VASP, 4 runs (99 atoms): 1,145 to 1,994 s each on 16 vCPUs (AMD EPYC, Intel Xeon).", "r²SCAN+rVV10 force constants in VASP, 4 runs (99 atoms): 481 to 599 s each on 16 vCPUs (AMD EPYC, Intel Xeon).", "r²SCAN+rVV10 elastic constants in VASP, 6 runs (99 atoms): 907 to 1,068 s each on 16 vCPUs (AMD EPYC, Intel Xeon).", "HSE06 levels in VASP, 4 runs (99 atoms): 164 to 330 s each on 16 vCPUs (AMD EPYC, Intel Xeon).", "r²SCAN optical spectrum in VASP, 4 runs (99 atoms): 548 to 1,098 s each on 16 vCPUs (AMD EPYC, Intel Xeon)."]}